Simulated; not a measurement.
{"formula": "GeTe2F12", "space_group": "Pnnm", "property": "lattice thermal conductivity", "of": {"temperature_K": 300}, "method": {"name": "the phonons' Boltzmann equation with three-phonon, four-phonon and isotope scattering, and wave-like tunnelling between branches, on forces from r²SCAN+rVV10", "program": "The DFT code, phono3py 4.13 and FourPhonon 1.3, with our own scripts for the force constants", "known_error": "In our test of r²SCAN near 300 K on 7 crystals with such strongly damped phonons, it was typically a factor of 1.4 from the measured value, and mostly too low."}, "notes": ["The crystal is taken as perfectly ordered, and any mixing of its elements on one kind of site, as in a solid solution, would usually lower the conductivity, and greatly if their masses differ widely.", "The conductivity is a mean over directions, for the perfect lattice as it is at 0 K, whether or not that survives to this temperature.", "The force constants were fitted to the forces in 48 randomly displaced supercells, with Born charges found by perturbation theory with r²SCAN.", "The strongest bonds set the cubic forces' share, which says little of a loosely held atom.", "The carriers' medians are weighted by the heat that each mode carries, and that of the free path needn't be the product of the other two. These medians follow whichever modes still carry the heat, so more scattering can raise them.", "Branches are counted from the lowest at each wavevector.", "The phonons' mesh has 147 wavevectors, and a listed mode's share of the heat is that of all its equivalent wavevectors together. The modes nearest Γ also stand for the longer waves that the mesh misses, so their shares, and those of the lowest frequencies, depend on the mesh. The four-phonon rates are sampled at random, so the lifetime and share of a mode that is scattered mostly that way can be far off.", "Tunnelling between branches is in the conductivity, and is left out of the shares of the heat and of the medians.", "An element's sites are numbered in the order in which the structure lists them.", "Wavevectors q are in the reciprocal axes of the conventional cell.", "The values leave out spin–orbit coupling.", "The remaining notes are on the crystal's structure and ground state.", "The gap of a halide in r²SCAN+rVV10 is typically 25 to 35% too narrow, by our tests."], "caution": "Some of these results are doubtful; see the notes after them.", "values": {"conductivity_W_per_m_K": 0.71, "conductivity_by_axis_W_per_m_K": {"a": 0.48, "b": 0.8, "c": 0.85}, "isotopically_pure_conductivity_W_per_m_K": 0.71, "conductivity_in_100_nm_grains_W_per_m_K": 0.68, "conductivity_by_axis_within_one_100_nm_grain_W_per_m_K": {"a": 0.45, "b": 0.77, "c": 0.82}, "frequency_below_which_heat_is_carried_in_100_nm_grains_cm-1": {"50%": 34, "90%": 365}, "percent_of_heat_by_the_lowest_three_branches_in_100_nm_grains": 55, "lattice_thermal_diffusivity_mm2_per_s": 0.32, "isochoric_heat_capacity_MJ_per_m3_K": 2.19, "heat_carriers": {"median_free_path_nm": 3.8, "median_speed_km_per_s": 1.4, "median_lifetime_ps": 2.4, "percent_of_heat_capacity_that_carries_half_the_heat": 1.2}, "frequency_below_which_heat_is_carried_cm-1": {"50%": 31, "90%": 308}, "percent_of_heat_by_frequency_cm-1": {"0 to 100": 75, "100 to 200": 8, "200 to 300": 7, "300 to 400": 1, "400 to 500": 3, "500 to 600": 2, "over 600": 4}, "percent_of_heat_by_branch": {"1": 23, "2": 19, "3": 16, "4": 4, "5": 6, "6": 1, "7 to 90": 31}, "modes_that_carry_the_most_heat": [{"branch": 1, "at": "q = (1/7, 1/3, 0)", "equivalent_wavevectors": 4, "frequency_cm-1": 14, "speed_km_per_s": 2.4, "lifetime_ps": 6.6, "percent_of_heat": 4.4}, {"branch": 3, "at": "q = (1/7, 0, 0)", "equivalent_wavevectors": 2, "frequency_cm-1": 14, "speed_km_per_s": 2.0, "lifetime_ps": 19, "percent_of_heat": 3.6}, {"branch": 3, "at": "q = (1/7, 0, 1/7)", "equivalent_wavevectors": 4, "frequency_cm-1": 30, "speed_km_per_s": 2.9, "lifetime_ps": 4.1, "percent_of_heat": 3.2}, {"branch": 2, "at": "q = (0, 0, 1/7)", "equivalent_wavevectors": 2, "frequency_cm-1": 14, "speed_km_per_s": 1.9, "lifetime_ps": 14, "percent_of_heat": 3.0}, {"branch": 2, "at": "q = (1/7, 0, 0)", "equivalent_wavevectors": 2, "frequency_cm-1": 14, "speed_km_per_s": 1.8, "lifetime_ps": 15, "percent_of_heat": 2.4}, {"branch": 3, "at": "q = (0, 0, 1/7)", "equivalent_wavevectors": 2, "frequency_cm-1": 26, "speed_km_per_s": 3.2, "lifetime_ps": 3.9, "percent_of_heat": 2.2}, {"branch": 2, "at": "q = (0, 1/3, 0)", "equivalent_wavevectors": 2, "frequency_cm-1": 18, "speed_km_per_s": 1.8, "lifetime_ps": 8.5, "percent_of_heat": 2.1}, {"branch": 1, "at": "q = (1/7, 1/3, 1/7)", "equivalent_wavevectors": 8, "frequency_cm-1": 15, "speed_km_per_s": 1.4, "lifetime_ps": 5.7, "percent_of_heat": 2.0}], "heat_capacity_weighted_anharmonic_linewidth_percent_of_frequency": 7.1, "cubic_forces_at_classical_thermal_displacements_percent_of_harmonic": 16, "four_phonon_percent_of_heat_carrying_phonons_scattering": 20, "tunnelling_percent_of_conductivity": 49}, "structure": {"cell": {"a": 6.627, "b": 11.17, "c": 6.262}, "sites": [["Ge", "2a", 0, 0, 0], ["Te", "4g", 0.3762, 0.3008, 0], ["F", "4g", 0.1664, 0.1262, 0], ["F", "4g", 0.3775, 0.6189, 0], ["F", "8h", 0.0125, 0.7024, 0.2893], ["F", "8h", 0.1533, 0.9289, 0.2018]], "relaxed_in": "r²SCAN+rVV10", "starting_structure": "a guess, made by putting other elements into another crystal's structure, and relaxing or resizing it with learned potentials"}, "ground_state": {"method": "r²SCAN+rVV10", "program": "dft", "energy_above_hull_meV_per_atom": 0, "magnetic_order": "none"}, "notes_on_the_results": {"notes": ["The conductivity would be 15% higher without four-phonon scattering, and unchanged in the relaxation-time approximation.", "Our own correction for the longest sound waves, which phono3py's mesh samples poorly, gives 7% of the conductivity.", "The grains' walls are taken to scatter every phonon. The conductivity in grains includes 0.35 W/(m K) of tunnelling, which was calculated again with the walls' scattering added to the modes' widths. The values by axis within one grain include tunnelling.", "Tunnelling isn't calculated again for the mean values without four-phonon scattering and with one isotope of each element, but is held at 0.35 W/(m K).", "By the fitted force constants, the lowest optical mode at Γ is 39 cm⁻¹, moving the atoms mostly along c, with 54% of its kinetic energy on F (18% on F4 and 16% on F3), 33% on Te and 12% on Ge; and the lowest mode of the waves that double the cell, at q = (1/2, 1/2, 0), is 17 cm⁻¹, with 45% of its kinetic energy on F (14% on F3 and 13% on F4), 42% on Te and 13% on Ge. Under 40 cm⁻¹ the fit can be off by tens of cm⁻¹, and can hide a weak instability. A mode can be low because its atoms are heavy, so these shares needn't show which atom is held most loosely.", "At 300 K its phonons are strongly damped. Heat then also shifts their frequencies, which is left out, and can change the value by a third or more.", "A separate calculation of its harmonic spectrum, by frozen waves, found no imaginary mode at its own wavevectors.", "The remaining notes are on the crystal's structure and ground state.", "The crystal's relaxation moved far from the starting structure."]}, "run_times": {"this_property": ["Drawing of randomly displaced supercells: 2 s on 4 vCPUs (AMD EPYC).", "r²SCAN+rVV10 single point, 52 runs: from 8 s (90 atoms, 2 k-points) to 53 s (150 atoms, 6 k-points) on 16 vCPUs (AMD EPYC), summing to 17 min.", "r²SCAN DFPT permittivity and Born charges with their ground state (30 atoms, 24 k-points, further k-points of its own for the field's response): 21 s on 16 vCPUs (AMD EPYC).", "phono3py and FourPhonon, phonon Boltzmann transport with three-phonon scattering and randomly sampled four-phonon processes, after a fit of force constants to given forces (30 atoms, 147 three-phonon q-points): 5.6 min on 16 vCPUs (AMD EPYC).", "Together these used 6.2 vCPU-hours."]}}